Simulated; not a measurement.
{"step": "MoI4* + SiCl3* → MoI3* + SiCl3I*", "face": "tetragonal MoSi₂(110)", "about": "Part of a network of reactions for the thermal atomic layer deposition of MoSi2 on itself. The slab was cut from the crystal at rev-vdW-DF2's lattice (a = 3.215, c = 7.867 Å), and is 6.8 Å thick, with its lowest 50% of atoms held and Mo and Si outermost. In rev-vdW-DF2 its surface energy is 8% above that of the lowest face that was tried, (112), at chemical potentials midway between those of the film's equilibria with its two neighbouring solids. In rev-vdW-DF2's tests of this slab with Cl, CO and an adatom, a finer k-mesh than the energies' moved an energy of adsorption by up to 0.005 eV (0.2%), a wider cell (where the site was the same) by 0.007 eV (0.3%), and more held layers by 0.04 eV (2.1%), where the percentages are of those energies' mean size. The film is taken to be this form of the crystal, though it may grow in another, or be amorphous.", "method": "Plane-wave PAW DFT in our DFT code. rev-vdW-DF2 made the structures and vibrations, from starts that learned potentials proposed, and r²SCAN+rVV10, optB88-vdW and RPBE are single points on those structures. optB88-vdW is close kin to rev-vdW-DF2, so their agreement shows little, and RPBE has no dispersion, so it binds large fragments too weakly. A star marks what is adsorbed. Each fragment is alone in its cell on a clean face, where a film that grows is crowded and rough. Energies are electronic, with no zero-point energy unless they say so. The slab is Mo28Si56, with its lowest 42 atoms held, in a cell of 1.25 nm² by 25 Å, with a dipole correction. Its k-mesh is 2×2 shifted for structures and 3×3 for energies, which are extrapolated from a Gaussian smearing of 0.2 eV. Each energy had a search for lower electronic states. rev-vdW-DF2's also tested for a magnet, and the other methods have spin only where it found one. Wavenumbers are with the slab held still, so by the reduced mass the stretch of a bond to one of its atoms is too low, by up to about half where that atom is much the lighter. Reactants and products are each at their lowest found, and apart, from runs that aren't among those timed here. For a metal complex that any cycle doses, a whole silane, H2, O2, O3 and N2O, that is only among the forms in which it lands from the gas. Atoms count as bonded within 1.22 times the sum of their covalent radii plus 0.1 Å, and hollows of different stacking aren't told apart.", "search": "The learned potential PET-MAD began 18 scans and 40 guesses with the bonds half made, and refined the lowest, which it also tried at 24 other places. Another learned potential climbed from 32 copies of the lowest tops. DFT tried 1 of the lowest paths, and a lower one may exist. Moves between sites and conformers are taken to be faster than the step. One calculator jumped between all these structures, which is the likely cause of any warning on its trajectory's energy.", "known_errors": ["Against 15 barriers of small molecules on Ru, Rh, Ir and NiAl, derived from measurements (three are those of functionals that match molecular beams, one of them RPBE), the mean absolute error was 0.41 eV (46% of the mean size) in rev-vdW-DF2, 0.50 (55%) in r²SCAN+rVV10, 0.35 (39%) in optB88-vdW and 0.16 (18%) in RPBE. On average rev-vdW-DF2 put the 7 from the gas 0.56 eV (77%) too low, the 5 splittings on the surface 0.29 eV (31%) too low and the 3 recombinations 0.28 eV (22%) too high. In rev-vdW-DF2, 29 differences between them of over 0.2 eV (0.87 on average) were 58% off, and 86% had the right sign. So rev-vdW-DF2 missed our pass mark (0.2 eV and 25%, with differences under 50% off and 85% right in sign). RPBE met it. Trends between faces are barely tested. No measured case had a halogen, a precursor or a large ligand, or was on Mo or a silicide.", "In all 26 whole reactions that were checked against tabulated enthalpies (of metal halides, carbonyls and RuO₄), all four methods put the way from the gaseous precursor to the film too far uphill, by a mean 1.6 to 1.9 eV a molecule (47% to 57% of the mean size). Their spread doesn't show this error, and how it's shared among the steps is unknown.", "A random 162 steps were searched again on PET-MAD alone, about three times as hard and from another seed. In rev-vdW-DF2 its top was over 0.1 eV lower (about 14% of a typical barrier) in 24, and that much higher in 11. Only 10 of the lower ones were converged saddles that lead to the products, and those were at most 0.5 eV lower.", "As a test of the program alone, VASP made r²SCAN+rVV10 single points on the same structures for 1099 steps of smaller fragments without spin. Its barriers differed from our DFT code's by a mean 0.004 eV (0.6% of their mean size), and by at most 0.03."], "outcome": "The top is a saddle that was converged on DFT's forces, with a negative curvature along its mode. DFT relaxations from its two sides gave the structures before and after it. Those could stop at 0.05 eV/Å, so either may be a shelf and no true minimum.", "top_above_the_reactants_eV": {"rev-vdW-DF2": 0.86, "r²SCAN+rVV10": 0.82, "optB88-vdW": 0.76, "RPBE": 0.99, "range": "0.23 eV, 27% of their mean size (0.10 eV without RPBE)"}, "reaction_energy_eV": {"rev-vdW-DF2": 0.77, "r²SCAN+rVV10": 1.0, "optB88-vdW": 0.7, "RPBE": 0.65, "range": "0.35 eV, 45% of their mean size (0.30 eV without RPBE)", "signs": "agree"}, "rates": {"about": "By transition-state theory, at kT/h over the highest in free energy of the top and the two sides, with no tunnelling, diffusion or count of equivalent paths. Where two fragments meet, a constant is per site, and is to be multiplied by both coverages. The adsorbate's atoms vibrate harmonically on a rigid slab, with imaginary modes and those under 50 cm⁻¹ raised to that, which understates the entropy of what is loosely bound.", "°C": [200, 300, 400], "forward": {"rev-vdW-DF2_zero_point_change_to_the_top_eV": -0.01, "rev-vdW-DF2_prefactor_over_the_top_at_300_°C_per_s": "5.3e+12", "log10_rate_constant_per_s": {"rev-vdW-DF2": [3.7, 5.3, 6.4], "r²SCAN+rVV10": [2.9, 4.8, 6.2], "optB88-vdW": [4.8, 6.2, 7.2], "RPBE": [2.3, 4.1, 5.4], "range": [2.5, 2.1, 1.8], "range_without_RPBE": [1.9, 1.4, 1.0]}}, "backward": {"rev-vdW-DF2_zero_point_change_to_the_top_eV": -0.01, "rev-vdW-DF2_prefactor_over_the_top_at_300_°C_per_s": "1.5e+12", "log10_rate_constant_per_s": {"rev-vdW-DF2": [11.4, 11.5, 11.6], "r²SCAN+rVV10": [13.0, 13.1, 13.1], "optB88-vdW": [11.6, 11.8, 11.8], "RPBE": [8.7, 9.3, 9.7], "range": [4.3, 3.8, 3.4], "range_without_RPBE": [1.6, 1.6, 1.5]}}}, "in_rev-vdW-DF2": {"apart": {"MoI4*": "Mo to 2 Mo and 2 Si; I to 1 Mo and 1 Si (×2); I to 1 Mo (×2)", "SiCl3*": "Cl to 1 Mo (×2); Si to 1 Mo and 1 Si", "MoI3*": "Mo to 3 Mo and 4 Si; I to 1 Mo (×3)", "SiCl3I*": "Si to 1 Si; Cl to 1 Mo (×2); I to 1 Mo"}, "along_the_path": {"before": {"eV_against_the_top_on_the_structures_mesh": -0.26, "parting_Mo1–I5_Å": 2.86, "forming_I5–Si7_Å": 3.68, "bonded": "Mo to 2 Mo and 2 Si; I to 1 Mo (×2); I to 1 Mo and 1 Si (×2); Cl to 1 Mo (×2); Si to 1 Si"}, "top": {"eV_against_the_top_on_the_structures_mesh": 0.0, "parting_Mo1–I5_Å": 3.68, "forming_I5–Si7_Å": 2.93, "bonded": "Mo to 2 Mo and 2 Si; I to 1 Mo (×4); Cl to 1 Mo (×2); Si to 1 Si"}, "after": {"eV_against_the_top_on_the_structures_mesh": -0.04, "parting_Mo1–I5_Å": 4.34, "forming_I5–Si7_Å": 2.77, "bonded": "Mo to 2 Mo and 2 Si; I to 1 Mo (×4); Cl to 1 Mo (×2); Si to 1 Si"}}, "at_the_top": {"bonds_to_the_slab_Å": {"Mo1–Si(s)": [2.42, 2.5], "Mo1–Mo(s)": [3.05, 3.11], "I2–Mo(s)": [2.83], "I3–Mo(s)": [2.85], "I4–Mo(s)": [2.91], "I5–Mo(s)": [2.84], "Cl6–Mo(s)": [2.59], "Si7–Si(s)": [2.52], "Cl9–Mo(s)": [2.56]}, "own_bonds_Å": {"Mo1–I2": 2.73, "Mo1–I3": 2.73, "Mo1–I4": 2.93, "I5–Si7": 2.93, "Cl6–Si7": 2.27, "Si7–Cl8": 2.1, "Si7–Cl9": 2.35}, "bader_charge_e": -1.27, "bader_charges_e": {"Mo1": 0.57, "I2": -0.35, "I3": -0.35, "I4": -0.32, "I5": -0.32, "Cl6": -0.65, "Si7": 1.49, "Cl8": -0.71, "Cl9": -0.63}, "work_function_eV": {"clean": 4.45, "with_it": 4.93}, "d_band_centre_of_the_bonded_atoms_when_clean_eV": -0.11, "moment_of_the_cell_μB": 1.92, "largest_move_of_a_slab_atom_Å": 0.18, "wavenumbers_cm-1": "37i 31 40 45 52 58 62 65 72 72 87 90 95 100 112 125 129 137 156 165 184 206 211 217 262 311 486", "structure_Å": "Mo1 0.00 0.00 2.02; I2 2.43 0.96 2.80; I3 -2.55 -0.54 2.80; I4 0.83 -2.73 2.68; I5 -0.98 3.48 2.71; Cl6 2.80 5.60 2.52; Si7 0.56 5.97 2.67; Cl8 0.52 6.07 4.77; Cl9 -0.12 8.21 2.47; Si(s) -0.53 1.44 0.04; Si(s) 0.35 -1.22 -0.04; Mo(s) -2.24 -0.66 -0.03; Mo(s) 2.09 0.90 -0.01; Mo(s) 1.21 -3.61 -0.07; Mo(s) -1.39 3.82 -0.08; Mo(s) 2.94 5.33 -0.05; Si(s) 0.29 5.80 0.17; Mo(s) -0.48 8.34 -0.06"}}, "notes": ["In r²SCAN+rVV10 the top lies below the reactants or the products, so the barrier is only the rise to the higher of those."], "run_times": ["a search for a fragment's poses with the learned potential PET-MAD (89 atoms): 1,150 s on 16 vCPUs (Intel Xeon).", "a search for a step's saddles with the learned potential PET-MAD (93 atoms): 2,311 s on 16 vCPUs (AMD EPYC).", "rev-vdW-DF2 search for a saddle and its ends in our DFT code, with the learned potential PET-MAD choosing the steps (93 atoms): 367 s on 16 vCPUs (AMD EPYC).", "rev-vdW-DF2 relaxation of a slab in our DFT code (84 atoms): 23 s on 16 vCPUs (AMD EPYC).", "rev-vdW-DF2 single point on a slab in our DFT code, with a search for lower electronic states, 3 runs (84 to 93 atoms): 23 to 759 s each on 16 vCPUs (AMD EPYC, Intel Xeon).", "r²SCAN+rVV10 single point on a slab in our DFT code, with a search for lower electronic states, 2 runs (84 to 93 atoms): 89 to 429 s each on 16 vCPUs (AMD EPYC).", "optB88-vdW single point on a slab in our DFT code, with a search for lower electronic states, 2 runs (84 to 93 atoms): 34 to 305 s each on 16 vCPUs (AMD EPYC, Intel Xeon).", "RPBE single point on a slab in our DFT code, with a search for lower electronic states, 2 runs (84 to 93 atoms): 37 to 198 s each on 16 vCPUs (AMD EPYC).", "searches for saddles and their ends with a learned potential, and not DFT (93 atoms): 24 s on one shared H100.", "rev-vdW-DF2 force constants of an adsorbate by finite differences in our DFT code, 2 runs (93 atoms): 1,262 to 1,359 s each on 16 vCPUs (Intel Xeon)."]}